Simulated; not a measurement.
{"formula": "FePd2Se6", "space_group": "C2/m", "property": "orbital make-up of the electronic states", "method": {"name": "r²SCAN+rVV10, with Löwdin's projections of the states", "program": "our DFT code", "known_error": "In our tests on 61 crystals, our DFT code and VASP agreed within 0.05 eV on a centre and 1 point on a share nine times in ten, but another choice of orbitals often changes a share by 10 to 60% of itself, and typically moves a centre by 0.1 eV, or by 0.3 for an early metal's d and 0.7 for a metal's p."}, "notes": ["Our DFT code projects the states on free atoms' orbitals, made orthogonal by Löwdin's method, and our own script averages over energy, so counts and shares are approximate.", "A shell's centre is the mean energy of the middle 80% of its filled states, over all its element's atoms, and its marks are the means around their 10% and 90% points. Its count includes its share of the bonds, so a formally empty shell has one too.", "Energies are from the Fermi level, and states are counted down to −12 eV, or −17 for Se 4p. A shell may have gaps between its marks, so its centre is a mean and needn't be a level. Weight in a distant band can pull a mark far out, and the centre too.", "Densities of states are of both spins, and are converged to about 5%, except beside narrow peaks and in dips. Those at the Fermi level are averaged over about 0.1 eV, so beside a steep edge they take in its tail.", "The rest of the states lies in shells that aren't named, such as most elements' outer s, or in no orbital, as between the atoms. Most metals' empty p shells aren't projected on, so their neighbours' counts and shares take in part of that weight.", "These states are calculated without spin–orbit coupling, which would split Se 4p.", "The remaining notes are on the crystal's structure and ground state.", "Without a U, r²SCAN+rVV10 can turn an insulating sulfide or selenide with moments into a metal, as r²SCAN did GaV₄S₈ in our tests, though most such metals had no gap in HSE06 either.", "r²SCAN+rVV10 can give a metal moments that are too large, or that the real one lacks, and can choose the wrong order."], "caution": "The crystal's structure or ground state is in some doubt; see the notes after the results.", "values": {"filled_shells": {"Fe 3d": {"electrons_per_atom": 6.4, "centre_eV": -3.28, "lower_mark_eV": -5.0, "upper_mark_eV": -0.9}, "Pd 4d": {"electrons_per_atom": 8.7, "centre_eV": -4.21, "lower_mark_eV": -5.7, "upper_mark_eV": -2.3}, "Se 4p": {"electrons_per_atom": 4.3, "centre_eV": -3.35, "lower_mark_eV": -5.8, "upper_mark_eV": -1.0}}, "states_at_the_fermi_level_per_eV_per_atom": 0.27, "mean_states_per_eV_per_atom_in_ranges_from_the_fermi_level": {"−1.5 to 0 eV": 0.47, "−0.3 to 0 eV": 0.28, "0 to 0.3 eV": 0.52, "0 to 1.5 eV": 0.76}, "shares_at_the_fermi_level_percent": {"Se 4p": 62, "Fe 3d": 21, "Pd 4d": 12, "the rest": 4}, "states_at_the_fermi_level_per_eV_per_atom_of_its_element": {"Fe 3d": 0.51, "Pd 4d": 0.15, "Se 4p": 0.26}}, "structure": {"cell": {"a": 11.399, "b": 3.633, "c": 11.806, "beta": 128.32}, "sites": [["Fe", "2a", 0, 0, 0], ["Pd", "4i", 0.3353, 0, 0.6691], ["Se", "4i", 0.0901, 0, 0.4205], ["Se", "4i", 0.2388, 0, 0.24], ["Se", "4i", 0.4213, 0, 0.0783]], "relaxed_in": "r²SCAN+rVV10", "starting_structure": "a calculated one from the Alexandria database"}, "ground_state": {"method": "r²SCAN+rVV10", "program": "our DFT code", "energy_above_hull_meV_per_atom": 67, "magnetic_order": "antiferromagnetic"}, "notes_on_the_results": {"notes": ["Within 1.5 eV of the Fermi level the density of states, per eV and atom and averaged over about 0.1 eV, is highest (0.92) at +1.20 eV. Within 1.5 eV of the Fermi level it is lowest (0.25) at −0.10 eV.", "The remaining notes are on the crystal's structure and ground state.", "In its magnetic order, a distortion strains the crystal by up to 0.6% and shifts atoms by up to 0.02 Å, which is averaged out in the structure that is given."]}, "run_times": {"this_property": ["Our DFT code, r²SCAN+rVV10 single point with density of states (18 atoms, 270 k-points, 3,900-point k-mesh for the density of states, spin-polarised): 34 min on 16 vCPUs (Intel Xeon)."]}}